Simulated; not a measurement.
{"formula": "K2NiPd3F12", "space_group": "P1", "property": "refractive index and optical absorption", "method": {"name": "r²SCAN+U by independent particles, moved to HSE06's gap, without excitons, local fields, phonons or spin–orbit coupling", "program": "dft", "known_error": "We have no test on magnets, and in our tests on 54 other crystals with direct gaps over 1.2 eV, it missed the refractive index measured below the gap by 3% on average."}, "notes": ["The onsets share the error of HSE06's gap. In our tests on 44 magnetic insulators of 3d metals, HSE06 missed the measured gap, mostly an edge of absorption, by 0.7 eV on average, and was usually too wide.", "Coordinates of k are in the reciprocal axes of the conventional cell.", "The remaining notes are on the crystal's structure and ground state.", "r²SCAN+U can choose the wrong magnetic order, or give one to a crystal that really has none."], "caution": "Some of these results are doubtful; see the notes after them.", "structure": {"cell": {"a": 7.344, "b": 7.419, "c": 7.452, "alpha": 86.43, "beta": 60.62, "gamma": 61.1}, "sites": [["K", "1a", 0, 0, 0], ["K", "1a", 0.4574, 0.3357, 0.6618], ["Ni", "1a", 0.8701, 0.5316, 0.1922], ["Pd", "1a", 0.3701, 0.5319, 0.1923], ["Pd", "1a", 0.3736, 0.0292, 0.1902], ["Pd", "1a", 0.8703, 0.5302, 0.6895], ["F", "1a", 0.1195, 0.6119, 0.0882], ["F", "1a", 0.1281, 0.5994, 0.5296], ["F", "1a", 0.1316, 0.2263, 0.1164], ["F", "1a", 0.1429, 0.2151, 0.506], ["F", "1a", 0.2094, 0.8695, 0.262], ["F", "1a", 0.5337, 0.1928, 0.1108], ["F", "1a", 0.6006, 0.8459, 0.8747], ["F", "1a", 0.6214, 0.4521, 0.8533], ["F", "1a", 0.6262, 0.835, 0.252], ["F", "1a", 0.6437, 0.4277, 0.2734], ["F", "1a", 0.7519, 0.5966, 0.4971], ["F", "1a", 0.9865, 0.4545, 0.8852]], "relaxed_in": "r²SCAN+U (U = 2.4 eV on Ni)", "starting_structure": "a calculated one from the Alexandria database"}, "values": {"refractive_index_at_long_wavelengths": 1.78, "electronic_permittivity": 3.16, "refractive_index_at_589_nm": 1.96, "refractive_index_at_589_nm_by_polarisation": {"at 35° from c": 1.69, "at 34° from b": 1.78, "at 56° from b": 2.35}, "birefringence_at_long_wavelengths": 0.358, "birefringence_at_589_nm": 0.66, "abbe_number": null, "onset_of_direct_absorption_at_1_per_μm_eV": 2.45, "onset_above_band_gap_eV": 0.15, "onset_of_direct_absorption_at_10_per_μm_eV": 2.96, "direct_absorption_at_589_nm_per_μm": 0, "efficiency_of_an_ideal_solar_cell_0.5_μm_thick_by_direct_absorption_percent": 12.5}, "ground_state": {"method": "r²SCAN+U", "program": "dft", "energy_above_hull_meV_per_atom": 59, "magnetic_order": "ferrimagnetic"}, "notes_on_the_results": {"notes": ["Every transition is moved up by 1.67 eV, which makes the least direct gap 2.42 eV, as in HSE06. The band gap in HSE06 is 2.30 eV, and without a phonon or the flip of a spin nothing is absorbed between the two.", "The transition across r²SCAN+U's least direct gap, at a point near k = (0.33, 0.52, 0.32), is forbidden or nearly so: its Kane energy 2|p|²/m is under 0.01 eV. The first transition at that point whose mean Kane energy is 1 eV or more lies 0.61 eV higher.", "Some polarisation reaches 1 per μm at 2.43 eV, and at 2.81 eV all of them do, a spread of 0.37 eV. The first polarisation lies at 63° from c and the last at 31° from c, 87° apart.", "Up to 9 eV, the mean ε₂, smoothed by 0.1 eV, has peaks of 5.5 at 3.1 eV, 1.4 at 4.6 eV, 1.6 at 6.4 eV and 1.7 at 7.1 eV.", "The mean index rises by 0.2808 from 656 to 486 nm, for an Abbe number of 3.4, which doesn't count, since the crystal absorbs at or near those wavelengths.", "Sunlight (AM1.5G) offers 8.9 mA/cm² above the band gap of 2.30 eV, of which a film 500 nm thick on a mirror, with no reflection at its front, absorbs 6.8 by direct transitions. With only the radiative loss of a perfect absorber with that gap, a film's efficiency would be 12.5%. That is as uncertain as the absorption near the edge.", "The shift exceeds the gap that it corrects, so the strength of the absorption near the edge is uncertain. Where that absorption is strong, the index is uncertain too, even at long wavelengths. In a magnet one shift for all transitions is crude, and those within an ion's own shell, which colour many such crystals, are missing.", "The remaining notes are on the crystal's structure and ground state.", "The crystal's structure is within 0.1 Å of space group C2.", "The crystal's relaxation began in space group R-3m with 18 atoms in the primitive cell, and didn't keep that symmetry.", "Against the structure on which the magnetic orders were first compared, the lowest one's relaxation shifts atoms by up to 1.02 Å.", "The crystal has moments on Pd, which has no U, and in our tests on such compounds the gap in r²SCAN+U was typically a third of HSE06's."]}, "run_times": {"this_property": ["HSE06 single point with band energies (18 atoms, 3×3×3 k-mesh, bands at 8 k-points, spin-polarised): 1.8 min on 16 vCPUs (Intel Xeon).", "r²SCAN+U single point with independent-particle optics (18 atoms, 5×5×5 k-mesh, 169 bands, k·p interpolation between the k-points, spin-polarised): 2.9 min on 16 vCPUs (Intel Xeon).", "r²SCAN+U single point with independent-particle optics (18 atoms, 5×5×5 k-mesh, 1 k-point for the optics, 45 empty bands, spin-polarised): 3.0 min on 16 vCPUs (Intel Xeon).", "Together these used 2.0 vCPU-hours."]}}